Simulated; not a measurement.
{"formula": "KCoTaS3", "space_group": "P2_1/m", "property": "orbital make-up of the electronic states", "method": {"name": "r²SCAN, with Löwdin's projections of the states", "program": "our DFT code", "known_error": "In our tests on 61 crystals, our DFT code and VASP agreed within 0.05 eV on a centre and 1 point on a share nine times in ten, but another choice of orbitals often changes a share by 10 to 60% of itself, and typically moves a centre by 0.1 eV, or by 0.3 for an early metal's d and 0.7 for a metal's p."}, "notes": ["Our DFT code projects the states on free atoms' orbitals, made orthogonal by Löwdin's method, and our own script averages over energy, so counts and shares are approximate.", "A shell's centre is the mean energy of the middle 80% of its filled states, over all its element's atoms, and its marks are the means around their 10% and 90% points. Its count includes its share of the bonds, so a formally empty shell has one too.", "Energies are from the Fermi level, and states are counted down to −12 eV, or −17 for K 3p, Ta 5d and S 3p. A shell may have gaps between its marks, so its centre is a mean and needn't be a level. Weight in a distant band can pull a mark far out, and the centre too.", "Densities of states are of both spins, and are converged to about 5%, except beside narrow peaks and in dips. Those at the Fermi level are averaged over about 0.1 eV, so beside a steep edge they take in its tail.", "The empty d shell of K isn't projected on, though those of Ca, Sr and Ba are. So the other atoms' figures take in part of that weight, and can read up to about a fifth higher than they would beside one of those three.", "The rest of the states lies in shells that aren't named, such as most elements' outer s, or in no orbital, as between the atoms. Most metals' empty p shells aren't projected on, so their neighbours' counts and shares take in part of that weight.", "These states are calculated without spin–orbit coupling, which would split Ta 5d.", "The remaining notes are on the crystal's structure and ground state.", "Without a U, r²SCAN can turn an insulating sulfide or selenide with moments into a metal, as r²SCAN did GaV₄S₈ in our tests, though most such metals had no gap in HSE06 either.", "r²SCAN can give a metal moments that are too large, or that the real one lacks, and can choose the wrong order.", "r²SCAN puts the magnetic metals Cr, Fe and Co too low in energy beside many of their compounds, so this crystal's energy above the hull may be too high."], "caution": "The crystal's structure or ground state is in some doubt; see the notes after the results.", "values": {"filled_shells": {"K 3p": {"electrons_per_atom": 6.0, "centre_eV": -15.07, "lower_mark_eV": -15.4, "upper_mark_eV": -14.6}, "Co 3d": {"electrons_per_atom": 7.8, "centre_eV": -2.51, "lower_mark_eV": -5.2, "upper_mark_eV": -0.9}, "Ta 5d": {"electrons_per_atom": 3.8, "centre_eV": null, "lower_mark_eV": null, "upper_mark_eV": -1.0}, "S 3p": {"electrons_per_atom": 4.7, "centre_eV": -4.52, "lower_mark_eV": -6.4, "upper_mark_eV": -2.1}}, "states_at_the_fermi_level_per_eV_per_atom": 0.16, "mean_states_per_eV_per_atom_in_ranges_from_the_fermi_level": {"−1.5 to 0 eV": 0.38, "−0.3 to 0 eV": 0.18, "0 to 0.3 eV": 0.13, "0 to 1.5 eV": 0.45}, "shares_at_the_fermi_level_percent": {"Ta 5d": 44, "Co 3d": 37, "S 3p": 12, "the rest": 7}, "states_at_the_fermi_level_per_eV_per_atom_of_its_element": {"Co 3d": 0.36, "Ta 5d": 0.44, "S 3p": 0.04}}, "structure": {"cell": {"a": 8.371, "b": 3.515, "c": 9.143, "beta": 114.48}, "sites": [["K", "2e", 0.2371, 0.25, 0.2568], ["Co", "2e", 0.085, 0.25, 0.6055], ["Ta", "2e", 0.6995, 0.25, 0.173], ["S", "2e", 0.1116, 0.25, 0.8598], ["S", "2e", 0.5327, 0.25, 0.8623], ["S", "2e", 0.7805, 0.25, 0.4565]], "relaxed_in": "r²SCAN", "starting_structure": "a calculated one from the Alexandria database"}, "ground_state": {"method": "r²SCAN", "program": "our DFT code", "energy_above_hull_meV_per_atom": 18, "magnetic_order": "ferromagnetic", "kind_of_order_is_decided_in_this_method": false}, "notes_on_the_results": {"notes": ["Part of Ta 5d lies far down, among the s bands, which pull its lower mark down to −10.4 eV, and can pull its centre too, which comes out at −4.22 eV, so neither is given as a value.", "Within 1.5 eV of the Fermi level the density of states, per eV and atom and averaged over about 0.1 eV, is highest (0.95) at the lower end of that range. Within 1.5 eV of the Fermi level it is lowest (0.11) at +0.25 eV.", "The remaining notes are on the crystal's structure and ground state.", "The magnetic order is undecided, since the lowest states are too close to rank with confidence."]}, "run_times": {"this_property": ["Our DFT code, r²SCAN single point with density of states (12 atoms, 250 k-points, 1,368-point k-mesh for the density of states, spin-polarised): 2.7 min on 16 vCPUs (Intel Xeon)."]}}